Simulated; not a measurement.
{"formula": "C15H13ClO5", "space_group": "P-1", "property": "spin–orbit splittings at the band edges", "method": {"name": "r²SCAN with spin–orbit coupling", "program": "dft", "known_error": "In our tests on 11 semiconductors with no atom heavier than tellurium, r²SCAN's split-off energies were typically 5% under the measured ones (in Carrier and Wei, arXiv:cond-mat/0403409), while its gaps are usually too narrow, and its spin splittings have had only one test against measurement (Sakano et al., arXiv:1205.3005)."}, "notes": ["The bands, and so the gap, were made self-consistent with spin–orbit coupling, with no atom moved.", "The crystal has an inversion, which with time reversal keeps every level twofold, so no band's spins are split.", "Coordinates of k are in the reciprocal axes of the conventional cell.", "The remaining notes are on the crystal's structure and ground state.", "In a crystal of molecules, the gap in r²SCAN+rVV10 was typically 35 to 45% narrower than by G₀W₀ in our tests."], "values": {"r²SCAN_gap_without_the_coupling_eV": 2.54, "r²SCAN_gap_with_the_coupling_eV": 2.54, "valence_top_at": "zone-boundary point k = (0.5, 0, −0.5)", "conduction_bottom_at": "zone-boundary point k = (0, 0.5, −0.5)", "valence_spin_splitting_meV": 0, "valence_spin_splitting_coefficient_α_eV_Å": 0, "conduction_spin_splitting_meV": 0, "conduction_spin_splitting_coefficient_α_eV_Å": 0}, "structure": {"cell": {"a": 6.831, "b": 8.988, "c": 10.893, "alpha": 99.4, "beta": 93.83, "gamma": 94.55}, "sites": [["C", "2i", 0.156, 0.3571, 0.4052], ["C", "2i", 0.1711, 0.268, 0.1748], ["C", "2i", 0.1836, 0.2374, 0.2965], ["C", "2i", 0.2004, 0.1593, 0.074], ["C", "2i", 0.2038, 0.2906, 0.7514], ["C", "2i", 0.2264, 0.0927, 0.3141], ["C", "2i", 0.2436, 0.0138, 0.0917], ["C", "2i", 0.2572, 0.9828, 0.2139], ["C", "2i", 0.2708, 0.9009, 0.985], ["C", "2i", 0.291, 0.7474, 0.9648], ["C", "2i", 0.2989, 0.8294, 0.7835], ["C", "2i", 0.2986, 0.8632, 0.6571], ["C", "2i", 0.3097, 0.7009, 0.8356], ["C", "2i", 0.3314, 0.5445, 0.7733], ["C", "2i", 0.3285, 0.7677, 0.4475], ["H", "2i", 0.066, 0.3115, 0.4719], ["H", "2i", 0.0849, 0.451, 0.375], ["H", "2i", 0.0731, 0.2289, 0.7762], ["H", "2i", 0.1353, 0.3791, 0.1591], ["H", "2i", 0.1884, 0.1861, 0.9806], ["H", "2i", 0.2103, 0.2746, 0.6508], ["H", "2i", 0.2367, 0.066, 0.4079], ["H", "2i", 0.1864, 0.8026, 0.4166], ["H", "2i", 0.2985, 0.4027, 0.4543], ["H", "2i", 0.2948, 0.8728, 0.2305], ["H", "2i", 0.3364, 0.2531, 0.7932], ["H", "2i", 0.3587, 0.6611, 0.3928], ["H", "2i", 0.4445, 0.8563, 0.4413], ["O", "2i", 0.188, 0.4482, 0.8008], ["O", "2i", 0.2739, 0.9487, 0.873], ["O", "2i", 0.2761, 0.9876, 0.6311], ["O", "2i", 0.3251, 0.7411, 0.5741], ["O", "2i", 0.4621, 0.5077, 0.7087], ["Cl", "2i", 0.2953, 0.6297, 0.0731]], "relaxed_in": "r²SCAN+rVV10", "starting_structure": "a measured one from the Crystallography Open Database"}, "ground_state": {"method": "r²SCAN+rVV10", "program": "dft", "energy_above_hull_meV_per_atom": 255, "magnetic_order": "none"}, "notes_on_the_results": {"notes": ["Without the coupling, neither edge is a threefold level that lies clear of the other bands, so no split-off energy is given.", "The remaining notes are on the crystal's structure and ground state.", "Its volume ends 10% smaller than in the measured structure from which it began. The calculation leaves out thermal and zero-point expansion."]}, "run_times": {"this_property": ["r²SCAN single point, 2 runs (68 atoms): 20 s (18 k-points) and 39 s (72 k-points) on 16 vCPUs (Intel Xeon).", "r²SCAN single point with band energies, 2 runs (68 atoms, 18 k-points): 66 s (bands at 96 k-points) and 68 s (bands at 68 k-points) on 16 vCPUs (Intel Xeon).", "r²SCAN+SOC single point with band energies (68 atoms, 18 k-points, with a search for the band edges over many further k-points): 54 s on 16 vCPUs (Intel Xeon).", "Together these used 66 vCPU-minutes."]}}